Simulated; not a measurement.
{"formula": "C11H8Br2N4", "space_group": "Cc", "property": "effective masses", "method": {"name": "r²SCAN+rVV10 without spin–orbit coupling or phonons, as the bare bands' conductivity masses, averaged over each edge's carriers at 300 K", "program": "The DFT code and BoltzTraP2 26.3.1"}, "notes": ["A carrier's mass is the harmonic mean over directions.", "The distance to the next band is the least at one k-point, among the states within 0.1 eV of the edge.", "Values are capped at 50 mₑ. A heavier mass is only rough, and the interpolation's noise can make it far too light.", "The remaining notes are on the crystal's structure and ground state.", "In a crystal of molecules, the gap in r²SCAN+rVV10 was typically 35 to 45% narrower than by G₀W₀ in our tests."], "values": {"electron_mass_mₑ": 7.5, "electron_masses_by_direction_mₑ": {"along b": 3.1, "at 15° from a": 17, "at 15° from the normal to the ab plane": "over 50"}, "electron_density_of_states_mass_mₑ": 7.4, "effective_density_of_conduction_states_at_300_K_per_cm3": 5e+20, "conduction_bottom_at": "Γ", "distance_to_the_next_conduction_band_eV": 0.0, "hole_mass_mₑ": 6.1, "hole_masses_by_direction_mₑ": {"along b": 2.6, "at 2° from c": 9.8, "at 2° from the normal to the bc plane": "over 50"}, "hole_density_of_states_mass_mₑ": 5.8, "effective_density_of_valence_states_at_300_K_per_cm3": 3.5e+20, "valence_top_at": "Γ", "distance_to_the_next_valence_band_eV": 0.0}, "structure": {"cell": {"a": 24.751, "b": 3.79, "c": 14.961, "beta": 126.29}, "sites": [["C", "4a", 0, 0.0364, 0], ["C", "4a", 0.0065, 0.374, 0.8486], ["C", "4a", 0.0635, 0.2531, 0.9489], ["C", "4a", 0.1312, 0.3124, 0.9817], ["C", "4a", 0.2046, 0.4036, 0.4549], ["C", "4a", 0.2072, 0.2656, 0.3688], ["C", "4a", 0.2635, 0.41, 0.5627], ["C", "4a", 0.2702, 0.1435, 0.4023], ["C", "4a", 0.3255, 0.164, 0.5114], ["C", "4a", 0.4399, 0.368, 0.4013], ["C", "4a", 0.4439, 0.1923, 0.3239], ["H", "4a", 0.0123, 0.5249, 0.7934], ["H", "4a", 0.1091, 0.3403, 0.252], ["H", "4a", 0.1479, 0.1264, 0.2029], ["H", "4a", 0.1713, 0.1851, 0.0593], ["H", "4a", 0.2621, 0.5095, 0.6295], ["H", "4a", 0.3738, 0.0691, 0.5355], ["H", "4a", 0.3924, 0.4233, 0.3869], ["H", "4a", 0.3987, 0.1005, 0.2465], ["N", "4a", 0.0598, 0.0833, 0.0245], ["N", "4a", 0.1412, 0.4935, 0.4228], ["N", "4a", 0.1521, 0.2682, 0.2639], ["N", "4a", 0.3228, 0.295, 0.5919], ["Br", "4a", 0.2782, 0.051, 0.7935], ["Br", "4a", 0.4962, 0.3355, 0.114]], "relaxed_in": "r²SCAN+rVV10", "starting_structure": "a measured one from the Crystallography Open Database"}, "ground_state": {"method": "r²SCAN+rVV10", "program": "dft", "energy_above_hull_meV_per_atom": 331, "magnetic_order": "none"}, "notes_on_the_results": {"notes": ["Electrons, whose edge lies at Γ: 3.06 mₑ along b, 17.4 at 15° from a and 70 at 15° from the normal to the ab plane, with a harmonic mean of 7.52. Their density-of-states mass, with all bands and valleys, is 7.35 mₑ. At the edge's own wavevector, the next band lies 0.02 eV higher. Among the states within 0.1 eV of the edge, that vertical distance falls to zero.", "Holes, whose edge lies at Γ: 2.63 mₑ along b, 9.83 at 2° from c and 160 at 2° from the normal to the bc plane, with a harmonic mean of 6.14. Their density-of-states mass, with all bands and valleys, is 5.79 mₑ. At the edge's own wavevector, the next band lies 0.06 eV lower. Among the states within 0.1 eV of the edge, that vertical distance falls to zero."], "on_the_method": {"known_error": "We have no test on crystals of molecules or on bands as narrow as its electrons' and holes', whose masses depend strongly on the functional, and whose real carriers often hop as small polarons."}}, "run_times": {"this_property": ["r²SCAN+rVV10 single point with band energies, 5 runs (50 atoms, 24 k-points): from 10 s (bands at 1 k-point) to 86 s (bands at 320 k-points) on 16 vCPUs (AMD EPYC), summing to 3.7 min.", "BoltzTraP2, band interpolation and Boltzmann transport (50 atoms, 4 bands, 98 irreducible k-points): 2 s on 4 vCPUs (AMD EPYC).", "Together these used 59 vCPU-minutes."]}}